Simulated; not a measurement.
{"formula": "CuPS3", "space_group": "R-3", "property": "relaxed structure and formation energy", "method": {"name": "r²SCAN+rVV10", "program": "dft", "known_error": "On layered crystals in our tests, it missed measured formation enthalpies by 0.08 eV per atom and volumes by 1.9% on average. Its competing phases and elements may have used any of our builds. Put on one zero, their energies agreed within 0.13 meV per atom in nine of ten, but about one magnetic run in fifty ended in another state."}, "notes": ["A learned potential took the relaxation's first steps, and DFT finished it. No distortion of lower symmetry was looked for, except any that an order of spins or orbitals brings, so the crystal may be unstable against one.", "The hull is built from a list of measured and predicted phases of these elements, in the same method. Most of those were relaxed by a learned potential and then loosely by DFT, which in a few left the potential's cell as it was.", "In our tests the cohesive energies of 22 transition metals missed by 0.4 eV per atom on average, and a compound carries its elements' errors in proportion.", "The states at the Fermi level are averaged over about 0.1 eV.", "The formation energy is relative to fcc Cu, black P (measured enthalpies usually start from red P or else from white P, which lies higher) and orthorhombic S₈.", "r²SCAN+rVV10 can give a metal moments that are too large, or that the real one lacks, and can choose the wrong order."], "caution": "Some of these results are doubtful; see the notes after them.", "structure": {"cell": {"a": 5.851, "c": 19.111}, "sites": [["Cu", "6c", 0, 0, 0.1668], ["P", "6c", 0, 0, 0.4427], ["S", "18f", -0.0003, 0.337, 0.4186]], "relaxed_in": "r²SCAN+rVV10", "before_relaxation": {"source": "a calculated one from the Open Quantum Materials Database", "space_group": "R-3", "cell": {"a": 5.873, "c": 20.642}, "sites": [["Cu", "6c", 0, 0, 0.1663], ["P", "6c", 0, 0, 0.4466], ["S", "18f", 0.0007, 0.3368, 0.424]]}}, "values": {"formation_energy_eV_per_atom": -0.244, "energy_above_hull_meV_per_atom": 59, "cohesive_energy_eV_per_atom": 3.63, "band_gap_eV": 0.0, "states_at_fermi_level_per_eV_per_atom": 0.36, "unenhanced_sommerfeld_coefficient_mJ_per_K2_per_mol_of_atoms": 0.84, "density_g_per_cm3": 3.35, "volume_Å3_per_atom": 18.89, "magnetic_order": "ferromagnetic", "kind_of_order_is_decided_in_this_method": false, "net_moment_μB_per_formula_unit": 0.95, "dimensions_of_bonding": 2, "is_polar": false, "nearest_neighbours_Å": {"P–S": 2.03, "Cu–S": 2.49}, "neighbours": {"Cu": "6 S at 2.49 Å [CuS₆ octahedron, angles 85 to 96°]", "P": "3 S at 2.03 Å and 1 P at 2.19 Å", "S": "1 P at 2.03 Å and 2 Cu at 2.49 Å"}, "shortest_distances_of_other_pairs_Å": {"Cu–Cu": 3.38}, "lowest_mixture_of_other_formulas": [{"formula": "Cu3PS4", "space_group": "Pmn2_1", "share_of_atoms": 0.533, "formation_energy_eV_per_atom": -0.376, "structure_is_from": "the Materials Project"}, {"formula": "P4S10", "space_group": "P-1", "share_of_atoms": 0.467, "formation_energy_eV_per_atom": -0.209, "structure_is_from": "the Materials Project"}], "energy_above_that_mixture_meV_per_atom": 54}, "measured": ["Measured on CuPS3 (P42/mnm): band gap 2.2 eV (298 K, UV-vis diffuse reflectance)."], "notes_on_the_results": {"notes": ["Through its 6 S, Cu shares edges with 3 Cu, and corners with 6 P. Through its 3 S, P shares corners with 6 Cu.", "The strongest bonds, judged by their lengths, form layers, and the shortest contact between those is S–S at 3.79 Å.", "The crystal lies 59 meV per atom above another structure of this formula, one from the Materials Project in space group P4_2/mnm. That structure has a formation energy of −0.304 eV per atom and 20.4 Å³ per atom, and is listed with 20 atoms in its primitive cell. On its own mesh of k-points, that structure's gap is 1.4 eV in r²SCAN+rVV10. The Materials Project or the COD lists a sample in that space group.", "The magnetic order is undecided, since the lowest states are too close to rank with confidence."]}, "run_times": {"relaxation_and_ground_state": ["The learned potential PET-MAD, first guess at the structure, which DFT may not use (10 atoms): 11 s on 4 vCPUs (Intel Xeon).", "r²SCAN+rVV10 single point, 2 runs (10 atoms): 9 s (196 k-points, light settings) and 10 s (4×4×4 k-mesh, spin-polarised) on 4 vCPUs.", "r²SCAN+rVV10 single point, 15 runs (spin-polarised, light settings): from 4 s (10 atoms, 196 k-points) to 32 s (40 atoms, 64 k-points) on 16 vCPUs, summing to 3.4 min.", "r²SCAN+rVV10 relaxation, 6 runs (spin-polarised): from 14 s (10 atoms, 200 k-points, 7 steps) to 25 s (20 atoms, 324 k-points, 4 steps) on 16 vCPUs, summing to 1.9 min.", "r²SCAN+rVV10 single point, 2 runs (10 atoms, 196 k-points, spin-polarised, light settings): 34 to 91 s each on 16 vCPUs.", "r²SCAN+rVV10 single point with band energies, 3 runs (10 atoms, 648 k-points, spin-polarised): from 11 s (bands at 45 k-points) to 25 s (bands at 246 k-points) on 16 vCPUs, summing to 60 s.", "Together these used 2.3 vCPU-hours."]}}